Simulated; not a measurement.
{"formula": "C4H4CaO6", "space_group": "C2/c", "property": "point defect", "of": {"defect": "Cl on O's site", "site": ["O", "8f", 0.1048, 0.4605, 0.7988]}, "method": {"name": "r²SCAN+rVV10 supercell at one k-point, searched from several starting structures in PBEsol, relaxed in VASP, given its energies by single points in our DFT code, corrected for its size, and set against HSE06's band edges", "program": "VASP 6.6.1 for the supercells' structures, with our DFT code for their energies, our DFT code for the band edges and the permittivity, and pydefect 0.10.1 for the correction", "known_error": "Twenty donors' levels were 0.15 eV from measured ones on average, but the seven deeper than 0.1 eV were 0.4 off and the worst 1.4; formation energies were 0.5 eV off for Schottky and Frenkel pairs, nearly all in halides, and a like calculation of neutral oxygen vacancies was 0.8 eV off. All those tests but the oxygen vacancies' had VASP's energies for the supercells, and not our DFT code's. The cells weren't relaxed again in our DFT code, which would usually change the energies only slightly. A capture's relaxation and emission peak are more sensitive to that."}, "notes": ["The remaining notes are on the crystal's structure and ground state.", "The gap in r²SCAN+rVV10 is typically 20 to 30% too narrow, by our tests."], "caution": "Some of these results are doubtful; see the notes after them.", "values": {"host_band_gap_eV": 6.31, "stable_charges": null, "transition_levels": [{"charges": "+1/0", "above_valence_band_eV": 3.7, "below_conduction_band_eV": 2.61}, {"charges": "0/-1", "above_valence_band_eV": null, "below_conduction_band_eV": null}], "formation_energy_with_fermi_level_at_valence_band_top_eV": {"+1": -0.82, "0": 2.88, "-1": null}, "formation_energy_with_fermi_level_in_mid_gap_eV": 2.34, "growth_for_these_energies": {"chemical_potentials_from_elements_at_0_K_eV": {"Cl": -1.32, "O": -2.08}, "in_equilibrium_with": ["the phases into which the crystal would decompose, in its place", "elemental C", "solid CO₂ from the Materials Project", "solid CaCO₃ from the Materials Project", "solid CaCO₃·6H₂O from the Materials Project", "solid CaCl₂·6H₂O from the Materials Project"]}, "unpaired_electrons": {"+1": 0, "0": 1, "-1": 0}, "capture_of_a_carrier": {"charge_before": 0, "captures": "hole", "zero_phonon_line_eV": 3.7, "relaxation_energy_eV": 2.57, "mean_phonon_energy_meV": 61, "huang_rhys_factor": 42.5, "classical_barrier_to_nonradiative_capture_eV": 0.12, "emission_peak_if_radiative_eV": 1.13, "emission_width_at_300_K_eV": 1.02}}, "structure": {"cell": {"a": 17.462, "b": 7.839, "c": 9.404, "beta": 121.6}, "sites": [["Ca", "8f", 0.1249, 0.2308, 0.2989], ["H", "8f", 0.0745, 0.4044, 0.8511], ["H", "8f", 0.1313, 0.1044, 0.9347], ["H", "8f", 0.1549, 0.4186, 0.6509], ["H", "8f", 0.2298, 0.2237, 0.8866], ["C", "8f", 0.0262, 0.305, 0.5317], ["C", "8f", 0.1146, 0.351, 0.6906], ["C", "8f", 0.1656, 0.1863, 0.7763], ["C", "8f", 0.1886, 0.088, 0.6638], ["O", "8f", 0.0329, 0.2305, 0.419], ["O", "8f", 0.0482, 0.3393, 0.9859], ["O", "8f", 0.1048, 0.4605, 0.7988], ["O", "8f", 0.1152, 0.0805, 0.8193], ["O", "8f", 0.1695, 0.0676, 0.1419], ["O", "8f", 0.2261, 0.1683, 0.5999]], "relaxed_in": "r²SCAN+rVV10", "starting_structure": "a measured one from the Crystallography Open Database"}, "ground_state": {"method": "r²SCAN+rVV10", "program": "our DFT code", "energy_above_hull_meV_per_atom": 133, "magnetic_order": "none"}, "notes_on_the_results": {"notes": ["Charges from +1 to −3 were calculated, in a supercell of 120 atoms whose images lie 9.6 Å apart. There, at one mean-value k-point, away from Γ, VASP relaxed 20 defect structures with PBEsol, and then, with r²SCAN+rVV10, the best at each charge that the defect held. A relaxation stops, often at its first step in the second functional, once it is predicted to gain under 4 meV more in the first or 8 meV in the second, and that gain is counted. One that runs out of steps may have up to 50 meV left. The size correction (after Kumagai and Oba) uses a static permittivity of 4.7 to 5.5 by axis. Of three sites it is on the one that is lowest at a charge of +1, by 0.71 and 0.79 eV in PBEsol. Its other charges were started only there, and on another site its levels may differ. Of the six sites that O has, only three were calculated.", "Aligned by the mean electrostatic potential, HSE06's valence-band top lies 0.79 eV below r²SCAN+rVV10's, and its conduction-band bottom 0.56 eV above r²SCAN+rVV10's, whose gap is 4.96 eV with the supercell's settings. Unless it is said below, a deep level stays put while those edges move, so its depth changes by that edge's shift.", "The formation energies and levels are from single points in our DFT code with r²SCAN+rVV10, at the same k-point, on the structures that VASP relaxed: the perfect cell's and the defect's at charges of +1, 0, −1, −2 and −3. The elements' energies are our DFT code's too, as the chemical potentials are. The structures, the spins, the orbitals that decide which states count and the relaxation that follows a capture are VASP's. So are r²SCAN's own gap and band edges above, and the energy by which the perfect crystal traps a carrier, which therefore compares only roughly with the energies here.", "At a charge of +1, it has 1 C at 1.77 Å and 1 H at 1.91 Å, where O had 1 H at 1.00 Å and 1 C at 1.41 Å, and lies 0.3 Å off the site, and one H atom has moved 0.9 Å away from the defect's site. At a charge of 0, with one unpaired electron and 66% of the atoms' spin on one C, it has 1 H at 1.70 Å, where O had 1 H at 1.00 Å, and lies 1.2 Å off the site, and one H atom has moved 0.9 Å away from the defect's site. At a charge of −2, with one unpaired electron and 60% of the atoms' spin on one C and one O, it has 1 H at 1.79 Å, where O had 1 H at 1.00 Å, and lies 1.3 Å off the site, and one H atom has moved 3.0 Å off its site. At a charge of −3, it has 1 H at 1.86 Å, where O had 1 H at 1.00 Å, and lies 1.3 Å off the site, and one H atom has moved 3.1 Å off its site.", "At a charge of −1 it or the atoms near it can rearrange, but the best such structure that was found misses being stable by 0.23 eV where it comes nearest: it has 1 H at 1.68 Å, where O had 1 H at 1.00 Å, and lies 1.2 Å off the site, and 3 H atoms have moved 0.7 to 0.9 Å off their sites.", "By these energies the crystal can't form from H₂ and O₂ at 1000 K and 1 bar (−0.71 eV for H and −1.10 eV for O), so, of the growths that its competing phases allow, the one that needs the least of those gases is taken, whether or not it is the best. These energies put the crystal 133 meV per atom above its competing phases of other formulas, so it is taken as level with them, which narrows the chemical potentials' range or fixes them.", "At a charge of 0 the defect can capture a hole from the valence-band top, which frees 3.70 eV. The atoms then move, by 6.3 amu^½ Å in mass-weighted distance, and give 2.57 eV to phonons, so the emission peaks at 1.13 eV. Of that relaxation, 0.29 eV is the correction for the cell's size, mostly for the ions' polarisation beyond it. The motion and its forces are only those within the cell. By the forces that set off that motion, the phonons' mean energy is 61 meV, and so the Huang–Rhys factor is 42. That makes the band 0.93 eV wide at half its height in the cold, and 1.02 eV at 300 K. The two states' parabolas cross 0.12 eV up, which is the classical barrier to capture without light. Any error in HSE06's gap passes into these energies. Stiff modes rule the phonons' mean energy, so the Huang–Rhys factor is a lower bound. The hole is taken from its band's edge, though by this method it first traps itself in this crystal, by 0.78 eV, which would lower the zero-phonon line by as much. In our tests in GaN, this method's emission peaks were 0.15 to 0.9 eV too low.", "The closed shell at a charge of −1 came out unstable beside a stable open one, from whose structure it wasn't started. So a lower form or spin of it may have been missed, and its energy and levels aren't settled. A charge more negative than −1 would be unusual for this defect, and isn't counted. Its last electrons may be trapped on the host's atoms beside it. Whether a charge more negative than −1 is stable isn't known, since that turns on an energy that this method can't give.", "These numbers aren't settled, and are only for information. The charges that came out stable are +1, 0, −2 and −3.", "With the Fermi level less than 0.82 eV above the valence-band top its energy is below zero, so it would form until it had pushed the Fermi level back. No growth is in equilibrium with so unstable a crystal. Its own atoms' chemical potentials are on average 0.13 eV higher than those that are used, and one element's may be many times that, which would shift the formation energies, but not the levels. The supercell's shape and volume were held, and the strain around this Cl reaches its images, so the formation energies may be too high or too low.", "Only the nearest neighbours are listed, so longer bonds may be left out. HSE06 often makes so wide a gap too narrow, by a few tenths of an eV or, in the widest, by over 2 eV, so levels may lie further from one edge or both than is given, and one just inside the true gap may be missed. The edges' error also passes into the formation energies of charged states, and of those with a shallow or localised carrier.", "At one or more charges, the potentials at the distant atoms, on which the correction for the supercell's size is aligned, disagree among themselves. So that correction is unusually uncertain there, and the values that it's likeliest to spoil aren't given."]}, "run_times": {"this_property": ["Our DFT code, r²SCAN single point, 2 runs (60 atoms): 9 s (24 k-points) and 16 s (72 k-points) on 16 vCPUs (AMD EPYC).", "Our DFT code, r²SCAN single point with band energies, 4 runs (60 atoms): from 12 s (24 k-points, bands at 15 k-points) to 33 s (24 k-points, bands at 64 k-points) on 16 vCPUs, summing to 75 s.", "Our DFT code, HSE06 single point (60 atoms, 16 k-points): 1.9 min on 16 vCPUs (AMD EPYC).", "Our DFT code, r²SCAN DFPT Γ-point phonons, permittivity and Born charges with their ground state (60 atoms, 24 k-points, further k-points of its own for the field's response): 5.1 min on 16 vCPUs (Intel Xeon).", "pydefect, finite-size charge corrections, 29 runs: 2 to 4 s each on 4 vCPUs (AMD EPYC), summing to 79 s.", "Our DFT code, r²SCAN+rVV10 single point, 6 runs (120 atoms, 1 k-point): from 29 s to 43 s (charged cell) on 4 vCPUs (Intel Xeon), summing to 3.9 min.", "Our DFT code, r²SCAN+rVV10 single point with band energies (60 atoms, 36 k-points, bands at 4 k-points): 44 s on 4 vCPUs (Intel Xeon).", "Its runs, timed or not, include those on the perfect crystal, and any on an element, but not those behind its hull of competing phases."]}}